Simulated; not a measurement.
{"formula": "LiMgVO4", "space_group": "Cmcm", "property": "the electronic and static permittivities, Born charges and optical vibrations at Γ", "method": {"name": "the dielectric response, starting from the crystal as relaxed in LDA", "program": "our DFT code", "run_in": "LDA", "as_run": ["Our DFT code calculated the response to a field and the vibrations at Γ by perturbation theory in LDA, for the relaxed crystal."], "by_quantity": ["birefringence: LDA, of the electrons alone, at long wavelengths; in size", "refractive index: LDA, of the electrons alone, at long wavelengths"], "in_general": "Perturbation theory gives the electronic permittivity and, except in most magnets, the Born charges. Where it can't take the ground state's functional, another stands in. Harmonic vibrations give the ions' part. Against measurements, r²SCAN's electronic permittivity was typically 5% off (HSE06's 2%), at worst 31% high or 66% low, and the top frequency 3%. Across 120 crystals, r²SCAN's static permittivity was typically 4% off below 20, and 21% above. Our DFT code gives the electrons' response and force constants. A repeat uses VASP. Our own scripts take slopes where runs give only forces or Berry phases, impose symmetry and sum rules, find the modes, and apply Gonze and Lee's formulas."}, "notes": ["Our DFT code calculated the response to a field and the vibrations at Γ by perturbation theory in LDA, for the relaxed crystal."], "values": {"electronic_permittivity": 3.69, "static_permittivity": 8.9, "refractive_index": 1.92, "birefringence": 0.023, "lowest_optical_vibration_at_Γ_in_cm⁻¹": 112, "highest_vibration_at_Γ_without_the_longitudinal_shift_in_cm⁻¹": 922, "highest_vibration_at_Γ_with_the_longitudinal_shift_in_cm⁻¹": 987}, "structure": {"cell": {"a": 5.542, "b": 8.459, "c": 6.126}, "sites": [["Li", "4c", 0, 0.3389, 0.25], ["Mg", "4a", 0, 0, 0], ["V", "4c", 0, 0.6451, 0.25], ["O", "8f", 0, 0.241, 0.5273], ["O", "8g", 0.2456, 0.518, 0.25]], "relaxed_in": "LDA", "starting_structure": "a measured one from the Crystallography Open Database"}, "notes_on_the_results": {"notes": ["Electronic permittivity ε∞, with the ions held: 3.66 along a, 3.74 along b and 3.65 along c, with a mean of 3.69. Well below the gap and above the vibrations, the mean gives a refractive index of 1.920, and the birefringence is 0.023.", "Born charges in e, as means over directions: Li +1.07 (principal values +0.84, +1.09 and +1.29), Mg +2.47 (principal values +2.05, +2.54 and +2.83), V +3.27, O1 −1.63 (principal values −2.91, −1.07 and −0.92), O2 −1.78 (principal values −3.05, −1.18 and −1.11).", "Static permittivity, with the ions free and the cell held: 11.3 along a, 8.23 along b and 7.06 along c, with a mean of 8.87. Of the 5.18 that the ions add to the mean, 1.19 comes from the vibration at 189 cm⁻¹ (kinetic energy 66% O and 26% Li), 0.91 from that at 337 cm⁻¹ (68% Mg and 29% O) and 0.81 from that at 332 cm⁻¹ (59% Mg and 31% O). The polar vibrations' mean frequency, weighted by what each adds and taken over inverse squares, is 290 cm⁻¹.", "Optical vibrations at Γ, without the longitudinal shift, run from 112 to 922 cm⁻¹, and number 39. The lowest one's kinetic energy is 45% O, 44% V and 11% Li, and the highest one's 84% O and 15% V. With the field that a long polar wave brings, the highest frequency in any direction is 987 cm⁻¹, and that vibration's kinetic energy is 68% O and 29% V."]}, "run_times": {"this_calculation": ["Our DFT code, LDA DFPT Γ-point phonons, permittivity and Born charges with their ground state (14 atoms, 60 k-points, further k-points of its own for the field's response): 25 s on 16 vCPUs (AMD EPYC)."]}}